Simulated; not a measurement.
{"formula": "Sr2CeN2Cl2", "space_group": "I4/mmm", "property": "spin–orbit splittings at the band edges", "method": {"name": "r²SCAN with spin–orbit coupling", "program": "dft", "known_error": "In our tests on 11 semiconductors with no atom heavier than tellurium, r²SCAN's split-off energies were typically 5% under the measured ones (in Carrier and Wei, arXiv:cond-mat/0403409), while its gaps are usually too narrow, and its spin splittings have had only one test against measurement (Sakano et al., arXiv:1205.3005)."}, "notes": ["The bands, and so the gap, were made self-consistent with spin–orbit coupling, with no atom moved.", "The crystal has an inversion, which with time reversal keeps every level twofold, so no band's spins are split.", "Coordinates of k are in the reciprocal axes of the conventional cell.", "The remaining notes are on the crystal's structure and ground state.", "The gap in r²SCAN is typically 20 to 30% too narrow, by our tests."], "structure": {"cell": {"a": 4.501, "c": 15.22}, "sites": [["Sr", "4e", 0, 0, 0.39], ["Ce", "2a", 0, 0, 0], ["N", "4c", 0, 0.5, 0], ["Cl", "4e", 0, 0, 0.1892]], "relaxed_in": "r²SCAN", "starting_structure": "a calculated one from the Alexandria database"}, "values": {"r²SCAN_gap_without_the_coupling_eV": 1.6, "r²SCAN_gap_with_the_coupling_eV": 1.42, "valence_top_at": "zone-boundary point k = (0, 0, 1)", "conduction_bottom_at": "zone-boundary point k = (0.5, 0.5, 0)", "valence_spin_splitting_meV": 0, "valence_spin_splitting_coefficient_α_eV_Å": 0, "conduction_spin_splitting_meV": 0, "conduction_spin_splitting_coefficient_α_eV_Å": 0}, "ground_state": {"method": "r²SCAN", "program": "dft", "energy_above_hull_meV_per_atom": 67, "magnetic_order": "none"}, "notes_on_the_results": {"notes": ["Without the coupling, the conduction edge at the zone-boundary point k = (0.5, 0.5, 0.5) has three levels within 98 meV. With it, the second pair of levels there lies 44 meV higher than the first, and the third 275 meV higher. The closest fit to one threefold level has a split-off energy of 242 meV, with the reverse of the coupling's sign in p orbitals. That doesn't count as a value, since they may be unrelated f levels of Ce.", "Without the coupling, the valence edge isn't a threefold level that lies clear of the other bands, so it gets no split-off energy."]}, "run_times": {"this_property": ["r²SCAN+SOC single point with band energies (7 atoms, 75 k-points, with a search for the band edges over many further k-points): 9 s on 16 vCPUs (Intel Xeon)."]}}